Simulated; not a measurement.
{"formula": "Ca4NF5", "space_group": "Immm", "property": "phonon spectrum", "method": {"name": "harmonic phonons by finite displacements in r²SCAN", "program": "The DFT code for the forces and phonopy 4.13 for the interpolation, with our own scripts for the force constants and sums", "known_error": "In our tests of r²SCAN on insulators without moments, the highest optical frequency at Γ, without any longitudinal shift, was typically 1.3% from the measured one (91 crystals) and the entropy at 298 K 1.2% (62), with nine in ten within about 6 and 4%, but one soft polar mode was 30% too low."}, "notes": ["The force constants are from frozen waves at 12 distinct wavevectors, on a superlattice that is at least 14 Å across.", "The LO–TO splitting is from Born charges and ε∞ found by perturbation theory with r²SCAN.", "The optical frequencies at Γ are without the shift of the longitudinal modes.", "The sums over the modes are given whether or not the crystal survives to each temperature, and leave out anharmonicity and thermal expansion.", "An instability between the calculated wavevectors could be missed, as could a weak one to a uniform strain.", "The Debye temperature is that of a Debye spectrum with the same mean frequency, and can lie far from the usual one, which rests on the sound waves.", "The dispersion's lines are in the reciprocal axes of the conventional cell, and run from Γ up to the wave that doubles the primitive cell. At ζ = 0 the longitudinal modes have their shift for that direction.", "Wavevectors q are in the reciprocal axes of the conventional cell.", "The remaining notes are on the crystal's structure and ground state.", "The gap of a halide in r²SCAN is typically 25 to 35% too narrow, by our tests."], "values": {"has_imaginary_modes": false, "highest_frequency_cm-1": 559, "optical_frequencies_at_gamma_cm-1": [103, 126, 132, 154, 162, 174, 195, 196, 208, 219, 233, 237, 260, 269, 270, 271, 293, 297, 301, 305, 325, 355, 384, 386, 390, 423, 501], "highest_longitudinal_frequency_at_gamma_cm-1": 558, "frequencies_at_zone_boundary_cm-1": {"q = (0, 0, 1)": [49, 72, 87, 104, 108, 147, 160, 169, 184, 186, 194, 221, 230, 234, 241, 264, 269, 270, 288, 288, 292, 304, 318, 355, 358, 374, 387, 417, 497, 506], "q = (0, 1/2, 1/2)": [80, 82, 86, 129, 134, 149, 151, 165, 171, 203, 214, 225, 232, 233, 236, 249, 250, 265, 290, 292, 299, 300, 304, 317, 370, 385, 402, 426, 446, 553], "q = (1/2, 1/2, 0)": [115, 137, 143, 148, 154, 196, 197, 202, 205, 215, 232, 235, 239, 240, 249, 250, 265, 274, 275, 280, 301, 304, 307, 329, 343, 368, 373, 400, 413, 519], "q = (1/2, 0, 1/2)": [123, 144, 146, 170, 170, 172, 178, 186, 187, 197, 204, 222, 238, 239, 243, 253, 262, 264, 267, 291, 306, 310, 315, 342, 344, 354, 401, 402, 414, 530]}, "dispersion_cm-1": {"(ζ, 0, 0)": {"ζ = 0": [0, 0, 0, 103, 126, 132, 155, 162, 174, 195, 196, 208, 219, 237, 250, 260, 270, 271, 293, 297, 301, 305, 314, 325, 355, 384, 390, 423, 501, 557], "ζ = 1/2": [123, 146, 152, 156, 161, 179, 181, 189, 192, 195, 203, 236, 238, 239, 243, 244, 253, 263, 264, 292, 307, 313, 327, 341, 341, 355, 385, 413, 414, 530], "ζ = 1": [49, 72, 87, 104, 108, 147, 160, 169, 184, 186, 194, 221, 230, 234, 241, 264, 269, 270, 288, 288, 292, 304, 318, 355, 358, 374, 387, 417, 497, 506]}, "(0, ζ, 0)": {"ζ = 0": [0, 0, 0, 103, 126, 135, 154, 162, 174, 195, 196, 208, 219, 233, 237, 265, 269, 271, 293, 297, 301, 305, 325, 355, 384, 386, 390, 397, 423, 558], "ζ = 1/2": [78, 84, 85, 122, 135, 147, 151, 171, 171, 203, 212, 225, 233, 236, 236, 248, 250, 258, 278, 300, 300, 301, 308, 330, 377, 382, 385, 416, 459, 553], "ζ = 1": [49, 72, 87, 104, 108, 147, 160, 169, 184, 186, 194, 221, 230, 234, 241, 264, 269, 270, 288, 288, 292, 304, 318, 355, 358, 374, 387, 417, 497, 506]}, "(0, 0, ζ)": {"ζ = 0": [0, 0, 0, 103, 128, 132, 154, 162, 174, 195, 208, 219, 233, 237, 260, 260, 269, 270, 271, 293, 301, 305, 310, 355, 384, 386, 390, 393, 501, 502], "ζ = 1/2": [34, 51, 80, 87, 134, 135, 141, 161, 182, 195, 201, 220, 233, 236, 253, 262, 269, 271, 282, 293, 296, 302, 304, 355, 377, 379, 386, 406, 500, 504], "ζ = 1": [49, 72, 87, 104, 108, 147, 160, 169, 184, 186, 194, 221, 230, 234, 241, 264, 269, 270, 288, 288, 292, 304, 318, 355, 358, 374, 387, 417, 497, 506]}}, "density_of_states": {"bin_width_cm-1": 40, "percent_of_modes": [0, 2, 6, 10, 12, 16, 18, 13, 7, 7, 3, 2, 2, 2]}, "mean_frequency_cm-1": 259, "mean_frequency_by_element_cm-1": {"Ca": 230, "N": 413, "F": 251}, "debye_temperature_of_the_mean_frequency_K": 496, "widest_gap_cm-1": 0, "zero_point_energy_meV_per_atom": 48.1, "vibrational_free_energy_meV_per_atom": {"50 K": 48, "100 K": 46, "200 K": 36, "298 K": 16, "600 K": -85, "1000 K": -277}, "vibrational_entropy_J_per_K_mol_atoms": {"50 K": 1.0, "100 K": 5.2, "200 K": 15.3, "298 K": 23.4, "600 K": 39.5, "1000 K": 52.0}, "isochoric_heat_capacity_J_per_K_mol_atoms": {"50 K": 2.8, "100 K": 10.1, "200 K": 18.6, "298 K": 21.7, "600 K": 24.0, "1000 K": 24.6}, "isochoric_specific_heat_at_298_K_J_per_g_K": 0.804, "mean_on_site_force_constant_N_per_m": {"Ca": 143, "N": 151, "F": 79}, "rms_displacement_along_one_axis_at_298_K_Å": {"Ca": 0.083, "N": 0.082, "F": 0.107}, "rms_displacement_along_one_axis_at_0_K_Å": {"Ca": 0.047, "N": 0.058, "F": 0.065}, "rms_displacement_by_axis_at_298_K_Å": {"Ca": {"a": 0.079, "b": 0.083, "c": 0.087}, "N": {"a": 0.074, "b": 0.079, "c": 0.091}, "F": {"a": 0.097, "b": 0.111, "c": 0.111}}}, "structure": {"cell": {"a": 3.558, "b": 6.419, "c": 13.061}, "sites": [["Ca", "4g", 0, 0.254, 0], ["Ca", "4i", 0, 0, 0.3105], ["N", "2c", 0.5, 0.5, 0], ["F", "2b", 0, 0.5, 0.5], ["F", "8l", 0, 0.2644, 0.175]], "relaxed_in": "r²SCAN", "starting_structure": "a calculated one from the Alexandria database"}, "ground_state": {"method": "r²SCAN", "program": "dft", "energy_above_hull_meV_per_atom": 39, "magnetic_order": "none"}, "notes_on_the_results": {"notes": ["The zone's boundary is listed only where a wave doubles the cell. The softest mode there has 54% of its kinetic energy on Ca and 46% on F, and moves the atoms mostly along b.", "The spectrum has no gap wider than 6 cm⁻¹."]}, "run_times": {"this_property": ["r²SCAN single point, 13 runs (10 atoms, 128 k-points): 11 to 21 s each on 4 vCPUs (AMD EPYC), summing to 4.1 min.", "r²SCAN single point, 88 runs: from 9 s (20 atoms, 64 k-points) to 41 s (40 atoms, 32 k-points) on 16 vCPUs (AMD EPYC), summing to 32 min.", "r²SCAN DFPT permittivity and Born charges with their ground state (10 atoms, 120 k-points, further k-points of its own for the field's response): 14 s on 16 vCPUs (AMD EPYC).", "phonopy, phonon spectrum and thermal properties from given force constants (10 atoms): 3 s on 4 vCPUs (AMD EPYC).", "phonopy, phonon density of states from given force constants (10 atoms): 2 s on 4 vCPUs (AMD EPYC).", "phonopy, phonon dispersion from given force constants (10 atoms): 1 s on 4 vCPUs (AMD EPYC).", "Together these used 8.8 vCPU-hours."]}}